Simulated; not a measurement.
{"formula": "Ge3TeSe2", "space_group": "P3m1", "property": "point defect", "of": {"defect": "Te on Se's site", "site": ["Se", "1b", "1/3", "2/3", 0.8038]}, "method": {"name": "r²SCAN+rVV10 supercell at one k-point, searched from several starting structures in PBEsol, corrected for its size, and set against HSE06's band edges", "program": "VASP 6.6.1, with our DFT code for the band edges and the permittivity, and pydefect 0.10.1 for the correction"}, "notes": ["Charges from +2 to −2 were calculated, in a supercell of 54 atoms whose images lie 12.0 Å apart. There, at one mean-value k-point, away from Γ, VASP relaxed 16 defect structures with PBEsol, and then, with r²SCAN+rVV10, the best at each charge that the defect held. A relaxation stops, often at its first step in the second functional, once it is predicted to gain under 4 meV more in the first or 8 meV in the second, and that gain is counted. One that runs out of steps may have up to 50 meV left. The size correction (after Kumagai and Oba) uses a static permittivity of 35 to 99 by axis. Of two sites it is on the one that is lowest at a charge of 0, by 0.00 eV in PBEsol. Its other charges were started only there, and on another site its levels may differ.", "An electron that might trap itself beside it wasn't sought. Only the nearest neighbours are listed, so longer bonds may be left out.", "The remaining notes are on the crystal's structure and ground state.", "Without spin–orbit coupling, a narrow gap in r²SCAN+rVV10 of a compound of Sb, Te, Hg or Tl can be too wide as well as too narrow.", "With spin–orbit coupling a gap in r²SCAN+rVV10 is usually too narrow, so it needn't be nearer the real one than the gap without."], "caution": "Some of these results are doubtful; see the notes after them.", "structure": {"cell": {"a": 4.007, "c": 10.456}, "sites": [["Ge", "1a", 0, 0, 0], ["Ge", "1b", "1/3", "2/3", 0.323], ["Ge", "1c", "2/3", "1/3", 0.6801], ["Te", "1a", 0, 0, 0.4702], ["Se", "1b", "1/3", "2/3", 0.8038], ["Se", "1c", "2/3", "1/3", 0.1246]], "relaxed_in": "r²SCAN+rVV10", "starting_structure": "a calculated one from the Open Quantum Materials Database"}, "values": {"host_band_gap_eV": 0.69, "stable_charges": [0], "transition_levels": [], "formation_energy_with_fermi_level_at_valence_band_top_eV": {"0": 0.13}, "formation_energy_with_fermi_level_in_mid_gap_eV": 0.13, "growth_for_these_energies": {"favours_the_defect": "most", "chemical_potentials_from_elements_at_0_K_eV": {"Te": -0.14, "Se": -0.48}, "in_equilibrium_with": ["the phases into which the crystal would decompose, in its place", "solid GeSe from Alexandria", "solid GeTe from Alexandria"]}}, "ground_state": {"method": "r²SCAN+rVV10", "program": "our DFT code", "energy_above_hull_meV_per_atom": 55, "magnetic_order": "none"}, "notes_on_the_results": {"notes": ["Aligned by the mean electrostatic potential, HSE06's valence-band top lies 0.06 eV below r²SCAN+rVV10's, and its conduction-band bottom 0.09 eV above r²SCAN+rVV10's, whose gap is 0.54 eV with the supercell's settings. These values leave out spin–orbit coupling, which narrows the ground state's gap by 0.12 eV. Unless it is said below, a deep level stays put while those edges move, so its depth changes by that edge's shift.", "The defect is neutral at every Fermi level, with no level in the gap.", "At a charge of 0, it has 6 Ge at 2.76 to 3.15 Å, where Se had 6 Ge at 2.65 to 3.09 Å.", "These energies put the crystal 55 meV per atom above its competing phases of other formulas, so it is taken as level with them, which narrows the chemical potentials' range or fixes them.", "No growth is in equilibrium with so unstable a crystal. Its own atoms' chemical potentials are on average 0.06 eV higher than those that are used, and one element's may be many times that, which would shift the formation energies, but not the levels."], "on_the_method": {"known_error": "This sort of defect wasn't checked systematically, but donors' levels deeper than 0.1 eV were 0.4 eV from measured ones on average, and anion vacancies' 0.6 eV; formation energies were 0.5 eV off for Schottky and Frenkel pairs, nearly all in halides, and a like calculation of neutral oxygen vacancies was 0.8 eV off."}}, "run_times": {"this_property": ["Our DFT code, r²SCAN single point, 2 runs (6 atoms): 5 s (72 k-points) and 8 s (243 k-points) on 4 vCPUs.", "Our DFT code, r²SCAN single point with band energies (6 atoms, 192 k-points, bands at 124 k-points): 11 s on 16 vCPUs (Intel Xeon).", "Our DFT code, r²SCAN single point with band energies, 2 runs (6 atoms, 192 k-points): 6 s (bands at 15 k-points) and 14 s (bands at 39 k-points) on 4 vCPUs.", "Our DFT code, HSE06 single point with band energies, 2 runs (6 atoms, 144 k-points): 58 s (bands at 1 k-point) and 1.9 min (bands at 5 k-points) on 16 vCPUs.", "Our DFT code, r²SCAN single point with band energies (6 atoms, 144 k-points, bands at 4 k-points): 9 s on 4 vCPUs (Intel Xeon Platinum 8488C).", "Our DFT code, r²SCAN DFPT Γ-point phonons, permittivity and Born charges with their ground state (6 atoms, 243 k-points, 1,125-point k-mesh for the density and further k-points of its own for the field's response): 12 min on 4 vCPUs (Intel Xeon Platinum 8488C).", "pydefect, finite-size charge corrections, 12 runs: 2 to 3 s each on 4 vCPUs (AMD EPYC), summing to 31 s.", "Its runs, timed or not, include those on the perfect crystal, and any on an element, but not those behind its hull of competing phases."]}}